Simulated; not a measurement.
{"material": "amorphous SiO₂/largely crystalline HfO₂ with an oxide layer of 75% Nb and 25% Zr", "family": "dipole layers between amorphous silica and largely crystalline hafnia", "design": {"dopant": "Nb", "codopant": "Zr", "share": 25}, "added_cations_1e14_per_cm2": {"Nb": 5.44, "Zr": 1.81}, "method": "Learned potentials made this structure. NEP89 quenched the two films, and PET-MAD relaxed them, and then, with every mass set to 25 u, melted the middle of the stack at 5000 K, held it at 3200 K for 4.5 ps, cooled it to 1400 K in 9 ps and then to 100 K, and relaxed it. r²SCAN at 500 eV (PAW, Γ point, dipole correction) then relaxed it for up to 12 steps, towards 0.12 eV/Å. Atoms tagged 0 stayed where the potentials put them, and those tagged 2 moved as one body. The undoped stacks' and crystalline oxides' values were calculated beforehand in the DFT code, with the same PAW files. A threshold shift is the vacuum step of a blank, which is the same stack with a layer of HfO₂, less this stack's.", "check_against_measurements": "This method missed its check: for six elements, differences between mean shifts were 0.32 V off, where 0.25 was allowed and predicting no change gives 0.44. That supports a large change's direction, and not its size. The other quantities are unchecked. No measured shift was compared for Nb. No measured shift was compared for Zr.", "limits": "There is no silicon channel, gate metal or fixed charge, and the layer was put at the interface by hand. The potentials have no explicit long-range electrostatics. PET-MAD's energies favour large dipoles more than r²SCAN's do, so it probably exaggerates differences between layers. The slab's free faces can set its gap. The melt's height is fixed by an assumed volume for each oxide, which the added thickness mostly repeats.", "note": "This is one small glass. Its step scatters from glass to glass by 0.6 to 1.2 V, depending on the layer, so only the mean of many is a prediction. A state's shares are as the DFT code divides it among the atoms, and another division would give other shares.", "zero_of_the_shifts": "The blank only adds HfO₂ to HfO₂, which should shift nothing, yet its vacuum step lies 0.26 ± 0.05 V from that of the stack with no layer, for an unknown cause. So the zero of these shifts is unsure by about that much, and those from the blank were mostly more negative than the measured ones. This layer's mean shift is negative from the blank and positive from the stack with no layer, so the calculation doesn't show which way it moves a threshold.", "threshold_shift_of_all_cells_V": {"mean": -0.156, "standard_error": 0.06, "cells": 126, "mean_from_the_stack_with_no_layer": 0.112}, "r2SCAN": {"vacuum_step_hafnia_less_silica_eV": -0.139, "slab_gap_eV": 2.438, "highest_filled_state_shares": {"O": 0.96, "Si": 0.0, "Hf": 0.04, "Nb": 0.0, "Zr": 0.0}, "lowest_empty_state_shares": {"O": 0.32, "Si": 0.02, "Hf": 0.01, "Nb": 0.64, "Zr": 0.0}, "threshold_shift_V": -1.785, "largest_force_left_eV_per_angstrom": 0.067, "dopants": {"Nb": {"effective_coordination_number": 4.59, "oxygen_bond_angstrom": 1.916, "share_of_its_oxygens_on_Si": 0.15, "share_of_its_oxygens_on_Hf": 0.7}, "Zr": {"effective_coordination_number": 4.48, "oxygen_bond_angstrom": 2.027, "share_of_its_oxygens_on_Si": 0.33, "share_of_its_oxygens_on_Hf": 0.33}}, "Si_O_Si_bridges": 44, "oxygens_on_one_Si": 8, "O_O_bonds": 0}, "structure_from_the_learned_potentials": {"cell_angstrom": [10.5, 10.5, 30.0], "elements": "O O O O O Si O Si O O O O Si O Si O Si O Si O O O O Si O Si Si Si O Si O O O Si O Si Si O Si Si O O Si O O Si O Si O O O O O O O Si Si O O O O Si O O O O O O Si O O Si O O O O Hf O Hf Hf Hf Hf O O O O O O O Hf O O O O O O Hf O Hf Hf O O O O O O Hf O O O O Hf O Hf O O O Hf O Hf O O O O Hf O O O O O Hf Hf Hf O O Hf Hf O O Hf O Hf Hf Hf Nb Nb Nb O O O O Nb O O O Zr O O O O O O O Nb Zr O O O O O Nb", "tags": "111010001010100110011111111010010001111111010010001100111010000001000010112111222221212221211121221211112122112121212222221122122212111112112112111111111111111111111111111", "positions_angstrom": [[5.875, 9.227, 9.625], [2.581, 7.644, 10.076], [2.511, 2.045, 11.185], [7.817, 4.798, 8.203], [9.973, 2.659, 14.879], [1.522, 1.25, 6.452], [5.402, 3.393, 7.946], [4.64, 0.647, 6.583], [1.168, 8.593, 13.545], [2.52, 8.545, 5.632], [3.678, 4.174, 9.971], [1.077, 5.396, 6.933], [4.866, 0.024, 9.638], [9.558, 6.74, 8.164], [8.636, 4.002, 7.047], [9.611, 1.129, 9.798], [3.546, 7.614, 11.398], [3.071, 0.876, 6.338], [10.462, 2.067, 8.806], [5.071, 7.168, 10.986], [3.581, 9.108, 14.636], [7.351, 6.848, 9.536], [5.301, 0.913, 10.975], [9.323, 5.641, 12.067], [8.099, 0.403, 11.862], [10.317, 8.551, 12.69], [2.603, 9.362, 13.43], [1.106, 8.886, 6.349], [4.15, 5.297, 18.375], [4.436, 5.568, 5.951], [0.708, 10.421, 5.889], [10.218, 1.862, 12.285], [4.964, 9.688, 5.95], [10.241, 6.297, 6.745], [1.336, 2.779, 5.846], [7.69, 9.482, 12.59], [2.216, 3.53, 10.527], [8.927, 8.934, 13.487], [2.57, 1.841, 12.769], [9.636, 0.674, 11.36], [3.028, 6.718, 12.619], [9.257, 5.241, 10.488], [2.011, 4.146, 6.479], [10.391, 9.732, 11.526], [1.316, 8.785, 7.976], [4.153, 4.334, 8.431], [10.019, 4.447, 12.905], [5.995, 3.208, 6.422], [0.04, 7.7, 5.967], [4.352, 5.691, 7.572], [10.144, 7.036, 12.15], [3.782, 0.288, 18.824], [7.597, 3.036, 6.316], [9.241, 5.176, 6.077], [3.268, 10.107, 9.608], [10.476, 2.998, 13.42], [6.403, 7.869, 10.338], [9.753, 3.099, 7.788], [7.372, 8.33, 11.552], [5.626, 4.54, 5.557], [3.855, 8.33, 7.871], [4.02, 8.399, 6.241], [4.667, 7.1, 5.505], [5.421, 1.825, 5.818], [1.115, 1.322, 7.997], [2.134, 0.421, 13.307], [2.792, 3.655, 7.832], [5.012, 0.698, 8.168], [2.661, 8.774, 8.893], [3.067, 4.83, 5.437], [1.982, 4.542, 11.753], [8.626, 5.834, 9.133], [1.27, 9.988, 18.819], [0.485, 2.84, 20.055], [2.2, 2.043, 24.562], [10.03, 7.601, 16.377], [4.111, 9.666, 20.474], [5.678, 0.518, 20.868], [7.45, 8.44, 24.135], [2.198, 5.854, 23.04], [0.45, 8.442, 24.137], [0.45, 3.19, 24.137], [7.45, 6.967, 22.747], [3.518, 2.861, 19.461], [0.449, 9.692, 22.552], [9.83, 1.497, 17.862], [0.45, 1.719, 22.747], [5.701, 7.296, 24.561], [0.45, 4.442, 22.554], [3.872, 6.158, 20.099], [9.198, 9.734, 24.508], [8.769, 8.25, 20.834], [0.292, 6.934, 19.204], [6.128, 8.458, 20.148], [9.199, 2.043, 24.561], [4.979, 2.561, 17.439], [3.95, 8.44, 24.138], [7.449, 1.718, 22.747], [7.548, 9.887, 20.318], [5.699, 5.854, 23.039], [9.079, 0.734, 20.831], [10.009, 10.423, 15.595], [4.856, 4.947, 13.44], [1.553, 4.97, 17.929], [2.199, 7.294, 24.563], [9.13, 5.642, 20.907], [5.698, 0.605, 23.036], [9.199, 7.294, 24.562], [6.989, 3.163, 19.76], [3.309, 8.017, 19.754], [3.947, 4.44, 22.556], [8.789, 2.176, 19.403], [7.449, 9.691, 22.551], [0.042, 8.684, 19.935], [3.948, 9.69, 22.554], [2.125, 0.178, 16.277], [2.197, 9.735, 24.511], [2.199, 0.605, 23.038], [0.45, 6.968, 22.748], [9.2, 0.606, 23.036], [5.699, 2.045, 24.562], [5.699, 4.486, 24.513], [5.697, 5.913, 20.89], [5.895, 7.57, 14.352], [7.449, 3.19, 24.137], [3.95, 1.718, 22.748], [1.937, 2.402, 17.48], [3.949, 6.967, 22.751], [7.447, 4.441, 22.554], [2.196, 4.485, 24.514], [1.899, 1.544, 19.43], [9.2, 5.855, 23.038], [7.453, 6.722, 20.308], [3.871, 3.943, 15.759], [1.657, 5.732, 15.072], [5.8, 2.997, 15.654], [0.33, 4.934, 20.105], [9.199, 4.484, 24.51], [2.454, 0.39, 20.975], [5.479, 9.437, 15.312], [5.7, 9.736, 24.51], [9.032, 9.227, 16.738], [5.571, 1.968, 19.303], [3.95, 3.19, 24.138], [5.736, 1.366, 12.876], [2.792, 9.489, 17.443], [3.292, 3.787, 17.587], [6.72, 5.027, 15.52], [7.508, 6.196, 18.374], [7.232, 9.179, 16.143], [0.85, 3.189, 9.708], [0.894, 6.318, 16.668], [7.833, 5.8, 12.705], [2.136, 5.586, 20.85], [9.064, 9.346, 18.734], [2.807, 5.022, 13.523], [9.298, 4.146, 18.738], [1.659, 2.935, 13.644], [4.079, 2.26, 13.18], [3.461, 9.104, 12.059], [9.665, 5.159, 16.33], [2.097, 7.755, 17.067], [6.345, 9.99, 13.333], [8.216, 4.757, 17.322], [0.398, 1.502, 16.246], [5.498, 1.071, 14.992], [6.727, 2.734, 13.413], [4.587, 9.149, 17.058], [7.448, 3.081, 16.833], [7.221, 0.799, 18.837], [6.36, 5.896, 13.917]]}, "structure_after_r2SCAN": {"cell_angstrom": [10.5, 10.5, 30.0], "elements": "O O O O O Si O Si O O O O Si O Si O Si O Si O O O O Si O Si Si Si O Si O O O Si O Si Si O Si Si O O Si O O Si O Si O O O O O O O Si Si O O O O Si O O O O O O Si O O Si O O O O Hf O Hf Hf Hf Hf O O O O O O O Hf O O O O O O Hf O Hf Hf O O O O O O Hf O O O O Hf O Hf O O O Hf O Hf O O O O Hf O O O O O Hf Hf Hf O O Hf Hf O O Hf O Hf Hf Hf Nb Nb Nb O O O O Nb O O O Zr O O O O O O O Nb Zr O O O O O Nb", "tags": "111010001010100110011111111010010001111111010010001100111010000001000010112111222221212221211121221211112122112121212222221122122212111112112112111111111111111111111111111", "positions_angstrom": [[5.858, 9.193, 9.598], [2.556, 7.637, 10.065], [2.466, 1.941, 11.159], [7.817, 4.798, 8.203], [9.85, 2.662, 14.799], [1.522, 1.25, 6.452], [5.402, 3.393, 7.946], [4.64, 0.647, 6.583], [1.204, 8.543, 13.471], [2.52, 8.545, 5.632], [3.675, 4.129, 9.968], [1.077, 5.396, 6.933], [4.859, -0.008, 9.619], [9.558, 6.74, 8.164], [8.636, 4.002, 7.047], [9.594, 1.109, 9.753], [3.534, 7.517, 11.38], [3.071, 0.876, 6.338], [10.462, 2.067, 8.806], [5.037, 7.08, 10.887], [3.582, 8.911, 14.69], [7.34, 6.835, 9.485], [5.282, 0.893, 10.928], [9.36, 5.629, 12.03], [8.087, 0.315, 11.755], [10.341, 8.538, 12.638], [2.662, 9.258, 13.443], [1.106, 8.886, 6.349], [4.146, 5.018, 18.268], [4.436, 5.568, 5.951], [0.708, 10.421, 5.889], [10.158, 1.846, 12.225], [4.964, 9.688, 5.95], [10.241, 6.297, 6.745], [1.336, 2.779, 5.846], [7.677, 9.417, 12.516], [2.225, 3.456, 10.539], [8.922, 8.875, 13.393], [2.584, 1.79, 12.751], [9.623, 0.636, 11.308], [3.014, 6.596, 12.573], [9.267, 5.216, 10.458], [2.011, 4.146, 6.479], [10.432, 9.729, 11.485], [1.316, 8.785, 7.976], [4.153, 4.334, 8.431], [10.078, 4.443, 12.847], [5.995, 3.208, 6.422], [0.04, 7.7, 5.967], [4.352, 5.691, 7.572], [10.165, 7.028, 12.073], [3.73, 0.005, 18.621], [7.597, 3.036, 6.316], [9.241, 5.176, 6.077], [3.258, 10.099, 9.61], [10.43, 2.972, 13.362], [6.367, 7.819, 10.295], [9.753, 3.099, 7.788], [7.325, 8.238, 11.523], [5.626, 4.54, 5.557], [3.855, 8.33, 7.871], [4.02, 8.399, 6.241], [4.667, 7.1, 5.505], [5.421, 1.825, 5.818], [1.115, 1.322, 7.997], [2.307, 0.345, 13.322], [2.792, 3.655, 7.832], [5.012, 0.698, 8.168], [2.661, 8.774, 8.893], [3.067, 4.83, 5.437], [2.009, 4.389, 11.818], [8.626, 5.834, 9.133], [1.272, 9.631, 18.55], [0.411, 2.45, 19.773], [2.157, 1.687, 24.337], [10.182, 7.742, 16.319], [4.082, 9.35, 20.267], [5.647, 0.193, 20.634], [7.407, 8.084, 23.91], [2.155, 5.498, 22.815], [0.406, 8.086, 23.913], [0.407, 2.834, 23.912], [7.407, 6.611, 22.522], [3.467, 2.566, 19.279], [0.406, 9.336, 22.328], [9.723, 0.961, 17.444], [0.407, 1.363, 22.523], [5.658, 6.94, 24.336], [0.407, 4.086, 22.33], [3.839, 5.844, 20.0], [9.154, 9.378, 24.284], [8.774, 7.922, 20.618], [0.24, 6.587, 18.829], [6.11, 8.119, 19.955], [9.155, 1.687, 24.336], [4.926, 2.336, 17.258], [3.907, 8.084, 23.914], [7.405, 1.362, 22.522], [7.528, 9.549, 20.087], [5.656, 5.498, 22.814], [8.997, 0.457, 20.577], [10.225, 10.35, 15.137], [4.896, 4.955, 13.38], [1.532, 4.688, 17.749], [2.156, 6.938, 24.339], [9.128, 5.296, 20.651], [5.655, 0.249, 22.812], [9.156, 6.938, 24.338], [7.002, 2.813, 19.515], [3.285, 7.685, 19.628], [3.904, 4.084, 22.331], [8.744, 1.816, 19.078], [7.406, 9.335, 22.327], [0.019, 8.338, 19.65], [3.904, 9.334, 22.329], [2.164, 0.018, 16.126], [2.154, 9.379, 24.287], [2.156, 0.249, 22.813], [0.407, 6.612, 22.524], [9.156, 0.25, 22.811], [5.656, 1.688, 24.337], [5.656, 4.13, 24.289], [5.681, 5.56, 20.7], [6.024, 7.491, 14.376], [7.406, 2.834, 23.913], [3.906, 1.362, 22.524], [1.874, 2.161, 17.319], [3.906, 6.611, 22.526], [7.404, 4.085, 22.33], [2.153, 4.129, 24.29], [1.91, 1.202, 19.218], [9.156, 5.499, 22.814], [7.426, 6.396, 20.158], [3.807, 3.834, 15.625], [1.578, 5.625, 15.01], [5.744, 2.861, 15.543], [0.3, 4.542, 19.859], [9.156, 4.128, 24.286], [2.403, 0.038, 20.754], [5.574, 9.339, 15.243], [5.657, 9.38, 24.286], [9.183, 9.476, 16.572], [5.543, 1.656, 19.078], [3.906, 2.834, 23.914], [5.695, 1.31, 12.822], [2.877, 9.242, 17.158], [3.193, 3.598, 17.458], [6.69, 4.872, 15.48], [7.444, 5.835, 18.24], [7.401, 9.397, 15.908], [0.849, 3.176, 9.708], [0.8, 6.275, 16.632], [7.874, 5.737, 12.672], [2.057, 5.261, 20.626], [9.026, 9.049, 18.552], [2.817, 4.93, 13.588], [9.32, 3.769, 18.418], [1.595, 2.774, 13.679], [4.072, 2.337, 13.093], [3.541, 8.99, 12.085], [9.559, 5.238, 16.181], [2.263, 7.456, 16.948], [6.322, 9.921, 13.23], [8.181, 4.53, 17.114], [0.477, 1.402, 15.931], [5.368, 0.954, 14.833], [6.736, 2.644, 13.333], [4.749, 8.971, 16.985], [7.432, 2.816, 16.621], [7.16, 0.465, 18.568], [6.414, 5.806, 13.893]]}, "run_times": ["melt and quench of 2 cells with the learned potential PET-MAD, 64 runs (171 atoms): 4,089 to 6,558 s each on 4 vCPUs (AMD EPYC).", "r²SCAN relaxation, 128 runs (171 atoms): 105 to 1,025 s each on 16 vCPUs (AMD EPYC, Intel Xeon).", "HSE06 single point, 4 runs (171 atoms): 503 to 756 s each on 16 vCPUs (AMD EPYC)."]}